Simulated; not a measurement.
{"formula": "MnFeAs", "space_group": "P-62m", "property": "orbital make-up of the electronic states", "method": {"name": "r²SCAN, with Löwdin's projections of the states", "program": "our DFT code", "known_error": "In our tests on 61 crystals, our DFT code and VASP agreed within 0.05 eV on a centre and 1 point on a share nine times in ten, but another choice of orbitals often changes a share by 10 to 60% of itself, and typically moves a centre by 0.1 eV, or by 0.3 for an early metal's d and 0.7 for a metal's p."}, "notes": ["Our DFT code projects the states on free atoms' orbitals, made orthogonal by Löwdin's method, and our own script averages over energy, so counts and shares are approximate.", "A shell's centre is the mean energy of the middle 80% of its filled states, over all its element's atoms, and its marks are the means around their 10% and 90% points. Its count includes its share of the bonds, so a formally empty shell has one too.", "Energies are from the Fermi level, and states are counted down to −12 eV, or −17 for As 4s and As 4p. A shell may have gaps between its marks, so its centre is a mean and needn't be a level. Weight in a distant band can pull a mark far out, and the centre too.", "Densities of states are of both spins, and are converged to about 5%, except beside narrow peaks and in dips. Those at the Fermi level are averaged over about 0.1 eV, so beside a steep edge they take in its tail.", "The rest of the states lies in shells that aren't named, such as most elements' outer s, or in no orbital, as between the atoms. Most metals' empty p shells aren't projected on, so their neighbours' counts and shares take in part of that weight.", "The remaining notes are on the crystal's structure and ground state.", "A real form can lie above another if it is made at high pressure or temperature. DFT can also misrank two forms, as r²SCAN puts rutile above anatase, and hcp Co above bcc.", "r²SCAN puts the magnetic metals Cr, Fe and Co too low in energy beside many of their compounds, so one that has been made can seem unstable, most of all where that element is among its competing phases.", "r²SCAN can give a metal moments that are too large, or that the real one lacks, and can choose the wrong order.", "r²SCAN's large moments on Mn made several metals' volumes over 5% too large in our tests."], "caution": "The crystal's structure or ground state is in some doubt; see the notes after the results.", "values": {"filled_shells": {"Mn 3d": {"electrons_per_atom": 5.6, "centre_eV": -3.08, "lower_mark_eV": -4.9, "upper_mark_eV": -1.2}, "Fe 3d": {"electrons_per_atom": 6.8, "centre_eV": -2.69, "lower_mark_eV": -5.0, "upper_mark_eV": -0.7}, "As 4s": {"electrons_per_atom": 1.6, "centre_eV": -12.58, "lower_mark_eV": -13.6, "upper_mark_eV": -8.1}, "As 4p": {"electrons_per_atom": 4.1, "centre_eV": -4.85, "lower_mark_eV": -7.0, "upper_mark_eV": -1.5}}, "states_at_the_fermi_level_per_eV_per_atom": 0.4, "mean_states_per_eV_per_atom_in_ranges_from_the_fermi_level": {"−1.5 to 0 eV": 0.69, "−0.3 to 0 eV": 0.51, "0 to 0.3 eV": 0.44, "0 to 1.5 eV": 0.72}, "shares_at_the_fermi_level_percent": {"Fe 3d": 56, "Mn 3d": 21, "As 4p": 14, "As 4s": 2, "the rest": 6}, "states_at_the_fermi_level_per_eV_per_atom_of_its_element": {"Mn 3d": 0.25, "Fe 3d": 0.67, "As 4s": 0.022, "As 4p": 0.17}}, "structure": {"cell": {"a": 6.273, "c": 3.738}, "sites": [["Mn", "3f", 0.4062, 0, 0], ["Fe", "3g", 0.7568, 0, 0.5], ["As", "1a", 0, 0, 0], ["As", "2d", "1/3", "2/3", 0.5]], "relaxed_in": "r²SCAN", "starting_structure": "a measured one from the Crystallography Open Database"}, "ground_state": {"method": "r²SCAN", "program": "our DFT code", "energy_above_hull_meV_per_atom": 91, "magnetic_order": "antiferromagnetic"}, "notes_on_the_results": {"notes": ["Within 1.5 eV of the Fermi level the density of states, per eV and atom and averaged over about 0.1 eV, is highest (1.00) at +1.30 eV. Within 1.5 eV of the Fermi level it is lowest (0.40) at the Fermi level.", "The remaining notes are on the crystal's structure and ground state.", "Its volume ends 6% larger than in the measured structure from which it began, which is beyond the usual error.", "Another structure of this formula, one from the Materials Project in space group P4/nmm, lies 84 meV per atom below the crystal.", "A non-collinear magnetic order, of which none was calculated, is likely to be lower.", "In its magnetic order, a distortion strains the crystal by up to 1.0% and shifts atoms by up to 0.10 Å, which is averaged out in the structure that is given."]}, "run_times": {"this_property": ["Our DFT code, r²SCAN single point with density of states (18 atoms, 240 k-points, 1,188-point k-mesh for the density of states, spin-polarised): 4.7 min on 16 vCPUs (AMD EPYC)."]}}